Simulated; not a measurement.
{"material": "amorphous InGaZnO₄", "defect": "interstitial Na", "method": "These results are calculated by density functional theory, in the hybrid HSE06 unless a key names another functional. The film is modelled by 6 periodic cells, with no surface, which were chosen from 8 for a low energy and a wide gap. First the learned potential PET-MAD-S 1.6 quenched them from the melt at about 60 K/ps, with springs to keep hot anions from pairing. r²SCAN then aged each by keeping whichever of over 100 local disturbances lowered it, and r²SCAN+rVV10 relaxed it to zero stress. Plain r²SCAN then relaxed its atoms once more. Each site is a random hollow of a cell. The film only relaxes about the defect, and isn't melted or annealed with it, so an impurity that was there during growth may be bonded otherwise. The search can move the defect by a bond or more, and to another place at each charge. Our plane-wave PAW DFT code relaxed each charge at fixed volume and spin, first in r²SCAN (500 eV) from distorted starts and from the neighbouring charges' structures, and then in HSE06 (450 eV) from the best of those, at the k-point (¼, ¼, ¼), with Γ too for the band edges. Spin–orbit coupling and zero-point motion are left out. Charged cells have Kumagai and Oba's correction, and vertical levels that of Gake et al., both in our own code, with the film's dielectric constants from perturbation theory in r²SCAN, at Γ in one to three of its cells.", "known_error": "In our tests, mostly on vacancies, H and main-group guests in oxides and nitrides, a site's thermodynamic level in HSE06 moved by 0.05 eV in VASP at the same structures (root mean square), by 0.2 in a cell four times as large, and by 0.2 with 60% more starts, which moved a mean of six sites by 0.1. Most hardly moved, and a few by 1 eV or more. Those starts moved HSE06's vertical levels by 0.4 eV, and formation energies in both HSE06 and r²SCAN by 0.2, apart from two sites in Si₃N₄. Where we compared them, HSE06's gaps of such cells lay from about 1.5 eV under measured ones (SiO₂ and AlN) to about 1 over (Nb₂O₅), so whether a level near an edge is in a real film's gap isn't settled.", "check_against_measurements": "In HSE06, eleven vertical levels in amorphous oxides were 0.9 eV from measured absorption, photoemission and detrapping energies (root mean square), which misses our bar of 0.6, though an absorption also has the attraction that these leave out. The error in a change was 1.2 eV, against 2.1 for predicting none. HSE06's thermodynamic levels in two silicate glasses failed against redox potentials in melts: under 80% of pairs were in order, and changes were worse than predicting none. A melt compensates each charge and these cells don't, and the errors follow the defect's charge, by about 1 eV for each unit.", "definitions": "A level is the Fermi level at which two relaxed charges are equal in energy, whatever barrier lies between them. A vertical level keeps the atoms of its first charge, and has no attraction between electron and hole. Each method's edges are its own highest filled and lowest empty levels of the same cell with nothing added. They can be tail states, and they and the film's own traps can lie on the miscoordinated atoms that a fast quench leaves. U is the level at which a charge gains an electron less that at which it loses one. It is given only at sites where every carrier is on or beside the defect, and the spin on the Na changes in both steps with no bond between anions made or broken, so its mean needn't be the difference of the mean levels. A carrier counts as spread if under about half of it lies in a sphere of 15 atoms' volume. So small a cell can't hold a shallow, hydrogen-like state. A state with no unpaired electron is spin-restricted. Each method has its own state of each charge, which is the lowest that it found, except that one with a spread carrier has to be 0.7 eV lower to count, and one with a carrier trapped elsewhere 0.5 eV. Charges that weren't tried can be lower, as the film itself can trap further carriers. A bond is any contact within 0.45 Å of the covalent radii's sum that no third atom bridges at over 80°. Formation energies have the Fermi level at the method's own valence edge, and exchange atoms with bcc Na. They leave out what the glass itself gained, where undoing the defect shows a gain. If the Na held all the change, its formal valence would be the charge. An atom's spin or share is that in its Voronoi cell.", "charges_tried": ["+1", "0"], "site": "1 of 6", "place_angstrom": [1.98, 6.52, 4.79], "the_host_cells_atoms_by_number_of_bonds_in_r2scan": {"Ga": {"4": 6, "5": 8, "6": 1}, "In": {"5": 6, "6": 9}, "O": {"2": 1, "3": 20, "4": 38, "5": 1}, "Zn": {"4": 11, "5": 3, "6": 1}}, "structure_before_relaxing_made_from_the_r2scan_host": {"lattice_angstrom": [[10.942, -0.154, -0.306], [-0.154, 10.827, 0.158], [-0.302, 0.157, 10.75]], "positions_angstrom": {"Ga1": [3.92, 10.62, 8.98], "Ga2": [4.67, 2.75, 1.48], "Ga3": [8.18, 0.43, 5.32], "Ga4": [5.01, 9.77, 6.33], "Ga5": [0.41, 10.18, 9.8], "Ga6": [4.98, 7.7, 8.51], "Ga7": [7.88, 6.59, 10.1], "Ga8": [2.89, 10.76, 1.01], "Ga9": [5.82, 5.01, 3.67], "Ga10": [0.45, 5.38, 10.34], "Ga11": [8.26, 3.6, 6.56], "Ga12": [8.92, 6.56, 2.73], "Ga13": [6.26, 7.88, 3.9], "Ga14": [7.44, 6.81, 6.64], "Ga15": [8.37, 9.06, 1.46], "In16": [-0.2, 1.94, 5.29], "In17": [5.55, 2.37, 5.08], "In18": [5.66, 10.84, 2.97], "In19": [5.35, 5.43, 0.11], "In20": [1.69, 7.91, 7.05], "In21": [1.86, 0.28, 6.72], "In22": [2.35, 1.67, 3.27], "In23": [3.07, 6.03, 2.58], "In24": [0.12, 4.09, 2.6], "In25": [2.75, 7.51, -0.29], "In26": [2.45, 4.02, 5.53], "In27": [0.57, 8.9, 2.4], "In28": [7.82, 9.44, 8.82], "In29": [8.68, 3.73, 10.2], "In30": [10.15, 1.23, 0.97], "O31": [9.84, 9.07, 9.24], "O32": [10.08, 5.34, 3.38], "O33": [4.79, 6.64, 4.02], "O34": [7.09, 9.92, 10.76], "O35": [3.82, 6.34, 9.24], "O36": [3.52, 3.52, 7.54], "O37": [9.29, 3.31, 8.1], "O38": [1.39, 9.42, 11.23], "O39": [9.79, 8.13, 3.26], "O40": [4.58, 4.26, 5.17], "O41": [9.6, 5.67, 9.81], "O42": [1.33, 4.12, 9.21], "O43": [6.87, 3.57, 4.03], "O44": [8.33, 0.29, 7.45], "O45": [0.33, 1.56, 7.42], "O46": [2.93, 1.9, 1.26], "O47": [1.66, 6.07, 0.93], "O48": [4.3, 7.04, 1.15], "O49": [4.81, 9.42, 4.46], "O50": [6.53, 3.07, 7.01], "O51": [3.78, 11.0, 7.17], "O52": [2.11, 4.25, 3.4], "O53": [8.77, 2.26, 5.42], "O54": [2.21, -0.34, 2.62], "O55": [9.93, 10.03, 1.48], "O56": [2.04, 1.89, 5.3], "O57": [8.43, 5.36, 6.09], "O58": [6.29, 0.52, 5.81], "O59": [7.02, 4.96, 10.36], "O60": [2.82, 0.84, 9.75], "O61": [5.72, 6.28, 7.21], "O62": [6.14, 7.41, 10.08], "O63": [4.22, 3.69, 10.53], "O64": [6.76, 8.94, 2.45], "O65": [2.45, 5.96, 6.43], "O66": [1.06, 6.87, 9.0], "O67": [7.18, 8.17, 5.47], "O68": [4.83, 4.52, 2.15], "O69": [5.95, 9.24, 7.88], "O70": [6.26, 1.79, 1.43], "O71": [7.18, 6.3, 3.23], "O72": [4.48, 1.68, 3.42], "O73": [1.47, 9.47, 5.53], "O74": [0.13, 1.08, 10.25], "O75": [8.47, 7.42, 11.72], "O76": [7.66, 0.65, 3.5], "O77": [-0.36, 7.47, 6.56], "O78": [9.75, 10.63, 5.23], "O79": [3.97, 8.96, 9.68], "O80": [1.44, 9.65, 8.36], "O81": [11.18, 1.84, 2.84], "O82": [5.44, 1.08, 9.13], "O83": [4.58, 10.18, 1.33], "O84": [0.31, 4.06, 5.92], "O85": [2.0, 7.68, 3.3], "O86": [8.15, 7.33, 8.29], "O87": [9.11, 3.06, 1.6], "O88": [3.84, 8.24, 6.88], "O89": [8.72, 1.49, -0.64], "O90": [0.32, 3.55, 0.58], "Zn91": [0.23, 3.51, 7.78], "Zn92": [1.79, 2.4, -0.31], "Zn93": [9.68, 1.3, 8.42], "Zn94": [5.19, 4.44, 7.19], "Zn95": [7.72, 2.47, 2.73], "Zn96": [6.65, 0.99, 10.67], "Zn97": [2.66, 5.19, 8.29], "Zn98": [6.65, 1.21, 7.69], "Zn99": [10.31, 8.85, 5.02], "Zn100": [5.57, 8.6, 0.63], "Zn101": [10.29, 5.62, 5.32], "Zn102": [4.0, 2.49, 9.1], "Zn103": [2.89, 9.17, 4.14], "Zn104": [4.2, 6.64, 5.83], "Zn105": [10.15, 7.34, 8.29], "Na106": [1.98, 6.52, 4.79]}}, "gap_in_hse06_ev": 2.77, "gap_in_r2scan_ev": 1.57, "levels": [{"charges": "+1/0", "above_valence_edge_in_hse06_ev": null, "below_conduction_edge_in_hse06_ev": null, "notes_on_hse06": ["Here there is no value, as a carrier is spread over the cell at charge 0."]}], "states_in_hse06": [{"charge": "+1", "unpaired_electrons": 0, "lowest_of_the_charges_tried_at_fermi_levels": "throughout the gap", "formation_energy_in_r2scan_ev": -3.02, "correction_included_in_hse06_ev": 0.24, "bonds_of_the_added_Na": "O at 2.12, O at 2.33, O at 2.44, O at 2.49, O at 2.49, O at 2.74 Å", "unpaired_electrons_tried_in_either_method": [0], "starts": {"HSE06": 2, "r²SCAN": 6}, "largest_force_ev_per_angstrom": 0.011, "relaxed_positions_of_atoms_that_moved_over_0.15_angstrom": {"Ga11": [8.2, 3.5, 6.68], "O39": [10.01, 7.98, 3.28], "O52": [2.03, 4.46, 3.47], "O57": [8.3, 5.25, 6.19], "O67": [7.57, 8.07, 5.33], "O69": [6.05, 9.13, 7.72], "O73": [1.63, 9.44, 5.5], "O85": [2.16, 7.75, 3.12], "Zn99": [9.67, 8.67, 5.08], "Zn101": [10.06, 5.4, 5.47], "Na106": [0.91, 6.74, 4.5]}}, {"charge": "0", "unpaired_electrons": 1, "carriers": "some spread over the cell", "bonds_of_the_added_Na": "O at 2.12, O at 2.33, O at 2.44, O at 2.48, O at 2.49, O at 2.76 Å", "atoms_with_most_spin": [{"atom": "In27", "spin": 0.03, "from_the_added_atom_angstrom": 3.1, "bonds": "O at 2.11, O at 2.12, O at 2.14, O at 2.15, O at 2.23 Å"}], "unpaired_electrons_tried_in_either_method": [1], "starts": {"HSE06": 3, "r²SCAN": 12}, "largest_force_ev_per_angstrom": 0.014, "relaxed_positions_of_atoms_that_moved_over_0.15_angstrom": {"Ga11": [8.2, 3.51, 6.68], "O39": [10.0, 7.97, 3.28], "O52": [2.04, 4.45, 3.46], "O57": [8.29, 5.26, 6.19], "O65": [2.38, 6.03, 6.31], "O67": [7.56, 8.08, 5.33], "O69": [6.06, 9.13, 7.72], "O73": [1.62, 9.43, 5.5], "O85": [2.17, 7.75, 3.12], "Zn99": [9.67, 8.67, 5.09], "Zn101": [10.05, 5.4, 5.48], "Na106": [0.91, 6.75, 4.5]}}]}